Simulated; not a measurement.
{"formula": "Mo3Te4Se2", "space_group": "P-6m2", "property": "band gap under pressure", "method": {"name": "r²SCAN+rVV10, from cells of slightly less and more volume with the shape and atoms relaxed, at 0 K", "program": "dft", "known_error": "In our tests of r²SCAN on nine mostly stiff crystals without moments, the gap's dE/d ln V was on average 1.0 eV from the measured one and its dE/dP 7 meV per GPa, though a soft crystal's error per GPa can be many times that."}, "notes": ["Its molecules, chains or layers are only weakly bound to one another, so the modulus, and any slope per GPa, is rough.", "The slopes leave out spin–orbit coupling, which can change them.", "The remaining notes are on the crystal's structure and ground state.", "With spin–orbit coupling a gap in r²SCAN+rVV10 is usually too narrow, so it needn't be nearer the real one than the gap without."], "caution": "Some of these results are doubtful; see the notes after them.", "values": {"gap_slope_with_pressure_meV_per_GPa": 45.6, "gap_slope_with_log_volume_eV": -1.43, "least_direct_gap_slope_with_log_volume_eV": -1.43, "hydrostatic_bulk_modulus_GPa": 31.4}, "structure": {"cell": {"a": 3.457, "c": 21.454}, "sites": [["Mo", "1a", 0, 0, 0], ["Mo", "2h", "1/3", "2/3", 0.3162], ["Te", "2g", 0, 0, 0.2311], ["Te", "2g", 0, 0, 0.4014], ["Se", "2h", "1/3", "2/3", 0.0751]], "relaxed_in": "r²SCAN+rVV10", "starting_structure": "a calculated one from the Alexandria database"}, "ground_state": {"method": "r²SCAN+rVV10", "program": "dft", "energy_above_hull_meV_per_atom": 39, "band_gap_eV": 0.41, "band_gap_with_spin_orbit_eV": 0.29, "magnetic_order": "none"}, "notes_on_the_results": {"notes": ["With 2% less and more volume (steps of 0.02 in ln V), and the shape and atoms relaxed, the pressure changes by +0.71 and −0.55 GPa, which is a bulk modulus of 31.4 GPa. Each 1% of volume changes a by 0.15% and c by 0.71%.", "The r²SCAN+rVV10 gap changes by +29 meV when squeezed and by −29 meV when stretched, so dE/d ln V is −1.43 eV and dE/dP is 45.6 meV per GPa.", "The gap stays direct, so the least direct gap has nearly the same slope.", "Its elastic constants didn't settle whether the structure is mechanically stable, and these results are for it with its symmetry kept.", "The remaining notes are on the crystal's structure and ground state.", "In r²SCAN+rVV10, a gap as narrow as this crystal's is often half the real one, or less."]}, "run_times": {"this_property": ["r²SCAN+rVV10 relaxation in a fixed cell, 7 runs (9 atoms, 242 k-points): from 6 s (1 step) to 22 s (6 steps) on 16 vCPUs, summing to 95 s.", "r²SCAN+rVV10 single point with band energies, 3 runs (9 atoms, 162 k-points): from 18 s (bands at 33 k-points) to 20 s (bands at 34 k-points) on 4 vCPUs (AMD EPYC), summing to 56 s.", "Together these used 29 vCPU-minutes."]}}